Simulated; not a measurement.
{"property": "hyperfine couplings of a paramagnetic defect, as ESR and ENDOR would see them", "host": "α-Al₂O₃", "formula": "Al2O3", "defect": "Zn on a site of Al next to Zn on a site of Al", "symbol": "Zn_Al–Zn_Al", "charge": 1, "spin_S": "3/2", "method": "Every coupling is calculated by DFT, and not measured, in the plane-wave PAW program VASP 6.6.1 (a patched build), with the tensors as in Szász, Hornos, Marsman and Gali (Phys. Rev. B 88, 075202). Each is under its method's name: the screened hybrid HSE06; DD-PBE0, an unscreened hybrid with a share of 1/ε∞ = 0.322 of exact exchange (with ε∞ from r²SCAN in our DFT code); the meta-GGA r²SCAN; or the GGA PBEsol. With less exact exchange a trapped carrier tends to spread further. The cell has 190 sites, on r²SCAN's lattice from our DFT code, with the Γ point alone, a cutoff of 400 eV and the PAW files Al_GW, O and Zn_GW. The starting structure and the spin came from an earlier search over sites, shapes and spins, in r²SCAN and HSE06 in our DFT code. HSE06 relaxed it at that spin, aiming at forces under 0.05 eV/Å. Each method was then made self-consistent at that one structure and spin, from HSE06's orbitals. The contact term includes VASP's perturbative term for the core's polarisation at O, which VASP finds with a GGA's potential in every method. It leaves out the frozen core's polarisation at Al and Zn. No zero-field splitting is given, since this method can't give one for spins on heavier atoms or on separate anions. The calculation is scalar-relativistic, with no spin–orbit coupling, and so has no g shift and no orbital term. It has no vibrations either. Nuclear spins, moments and abundances are from EasySpin's table, after Stone (IAEA INDC(NDS)-0658 and 0650). For Zn the quadrupole moment is from Stone's later table (INDC(NDS)-0833).", "lab_check": "For nuclei other than transition-metal guests' own, the method passed its check against 73 measured couplings of 45 centres: HSE06's median error in a coupling's size was 7%, with 65 within 30%. DD-PBE0's was 7%, r²SCAN's 10% and PBEsol's 19%. HSE06's median error in 16 measured quadrupole couplings' sizes was 8%, and 58 of 71 centres had the point group of their source's model. Signs weren't checked, and many of the measured values were read from abstracts or from others' tables. Another 8 measured centres have no finished calculation.", "known_error": "In tests in HSE06 on a few centres, the largest coupling of the atom with the most spin changed by up to 7% in a cell twice as large (5 centres, in SiC, AlN, Si₃N₄ and HfO₂), by up to 3% with a higher cutoff and finer grids (9 centres), and by under 1% when relaxed further (10). In the first two of those tests, weaker couplings changed by up to 11% and 6%. All of those were at the Γ point. For five more centres in smaller cells of InGaZnO₄, In₂O₃ and ZnO, three of them at a mean-value point, the higher cutoff and finer grids changed none by over 4%. In narrower gaps the spin reaches further, and the errors are larger: for Se⁺ in Si, in PBEsol, 512 sites on a mesh changed the nearest Si's coupling by about 20%, and a weaker one by over a factor of two. Each PAW file was tested on a few small radicals or free ions, against all-electron X2C in PySCF in the same functional, with the coupling's operator by our own code. Each isotope below has VASP's error in a for the worst test with s-like spin, and for the worst with pure p or d spin, whose a comes from polarisation alone, where there was such a test. Those errors are percentages of the all-electron HSE06 value, and a positive one lies on the side away from zero. With p or d spin, much of r²SCAN's and PBEsol's difference from HSE06 in a is this error in the core's treatment, so b and the atoms' spins compare the functionals more fairly. The field gradients weren't tested in that way. Quadrupole couplings of B, Zn, Ga, Ge and In may be somewhat off. Searching 61 defects again, with three times the random moves, found a lower state at 7 of their 183 stable charges (4%).", "definitions": "Couplings are for H = S·A·I, with the state's whole spin S, and include the sign of the isotope's magnetic moment. The isotropic part a is the contact term. The axial part b is half of the dipolar principal value of largest size, so an axial tensor has a + 2b along its axis and a − b across it. At g = 2, 28.0 MHz splits a line by 1 mT. Vzz is the electric field gradient's principal value of largest size, and η is |Vxx − Vyy|/|Vzz|. In the methods other than HSE06, b and Vzz are from the principal values whose axes lie nearest to HSE06's. An atom's spin is the net spin, in electrons, of all the space that is nearer to it than to any other atom, so a vacancy's is shared among its neighbours. The parts by angular momentum are those within its PAW sphere, which misses much of a diffuse orbital and can take in some of a neighbour's. Places are in Å from the defect's middle. They and the axes are in the Cartesian frame of the primitive cell below. A small v is a vacancy.", "notes": ["Another state, with S = 1/2, was relaxed too, and in HSE06 lies 0.05 eV above this one, which is too close to tell which is the ground state.", "The a of Zn is rough here, as it leaves out the core's polarisation. VASP's term for that is 15% of it in r²SCAN and 25% of it in PBEsol.", "The quadrupole coupling of Al may be somewhat too small, through its PAW file."], "structure_in_HSE06": {"in_words": "One Zn lies on a 6-fold site of Al, with 6 O at 1.92 to 2.14 Å. One Zn lies on a 6-fold site of Al, with 6 O at 1.92 to 2.08 Å. Those two atoms are 3.56 Å apart.", "atoms_as_element_x_y_z_spin": ["Zn -0.01 -1.39 -1.11 0.14", "Zn 0.01 1.39 1.11 0.14", "O 0.76 -2.97 -1.88 0.07", "O 1.74 1.49 0.29 0.14", "O -0.99 2.82 0.28 0.18", "O -1.78 -1.27 -1.87 0.18", "O 0.97 0.09 -1.87 0.08", "O -0.86 -0.24 0.36 0.44", "O 0.70 0.07 2.53 0.21", "O 0.77 2.66 2.56 0.02", "O -1.52 1.38 2.52 0.33", "O 1.46 -1.34 0.37 0.30", "O -0.75 -2.71 0.40 0.42"]}, "spin_on_all_atoms_by_element": {"HSE06": {"Al": -0.04, "O": 2.76, "Zn": 0.28}, "DD-PBE0": {"Al": -0.05, "O": 2.79, "Zn": 0.26}, "r²SCAN": {"Al": -0.04, "O": 2.69, "Zn": 0.35}, "PBEsol": {"Al": -0.01, "O": 2.65, "Zn": 0.36}}, "isotopes": {"⁶⁷Zn": {"I": "5/2", "γ/2π_MHz/T": 2.669, "Q_barn": 0.122, "natural_abundance_percent": 4.1, "tests_on_radicals": {"with s-like spin": {"all_electron_a_in_HSE06_MHz": 577, "VASP's_error_percent": {"HSE06": -2, "r²SCAN": -1, "PBEsol": 0}}, "VASP's_error_in_b_in_HSE06_percent": 3}}, "¹⁷O": {"I": "5/2", "γ/2π_MHz/T": -5.774, "Q_barn": -0.0256, "natural_abundance_percent": 0.038, "tests_on_radicals": {"with s-like spin": {"all_electron_a_in_HSE06_MHz": -275, "VASP's_error_percent": {"HSE06": 3, "r²SCAN": 15, "PBEsol": 6}}, "with pure p spin": {"all_electron_a_in_HSE06_MHz": -58.8, "VASP's_error_percent": {"HSE06": 5, "r²SCAN": 69, "PBEsol": 19}}, "VASP's_error_in_b_in_HSE06_percent": 2}}, "²⁷Al": {"I": "5/2", "γ/2π_MHz/T": 11.103, "Q_barn": 0.1466, "natural_abundance_percent": 100.0, "tests_on_radicals": {"with s-like spin": {"all_electron_a_in_HSE06_MHz": 640, "VASP's_error_percent": {"HSE06": -1, "r²SCAN": -5, "PBEsol": 0}}, "with pure p spin": {"all_electron_a_in_HSE06_MHz": -118, "VASP's_error_percent": {"HSE06": 4, "r²SCAN": 11, "PBEsol": -4}}, "VASP's_error_in_b_in_HSE06_percent": 0}}}, "about_the_shells": "No symmetry was imposed on the runs. The approximate point group has those of the crystal's operations that keep the nearby atoms within 0.07 Å (0.2 Å in a flexible network, if its bonds match), and the main spins and their couplings within 15%, in HSE06 or on a mesh if one was run. Spins and tensors are averaged over it, since the supercell and its k-point often have less symmetry than the defect. Where they split like nuclei by more than that, the group found is too low. A shell is the nuclei of one element that lie about as far from the defect's middle and whose principal values match within about 5% of the largest, by symmetry or by chance. Its values are their mean, and its place, neighbours and axis are those of one of them. Only the defect's own atoms, those with the most spin and the most strongly coupled are given, and none that lies nearly as close to the defect's image in the next cell. The values are for one frozen structure, whose spin can be gathered on fewer atoms than ESR finds. A real centre that hops or tunnels between like distortions shows their average, and one on another of the host's sites may differ.", "approximate_point_group": "C1", "shells": [{"nucleus": "⁶⁷Zn", "count": 1, "role": "the defect's own", "place_Å": "0.01 1.39 1.11", "from_the_nearest_atom_with_the_most_spin_Å": 1.99, "neighbours": "6 O at 1.92 to 2.08 Å", "spin_on_each_atom": {"HSE06": 0.14, "DD-PBE0": 0.131, "r²SCAN": 0.17, "PBEsol": 0.175}, "spin_in_its_sphere_in_HSE06": {"s": -0.025, "p": -0.021, "d": 0.188}, "isotropic_a_MHz": {"HSE06": -34.2, "DD-PBE0": -38.2, "r²SCAN": -26.2, "PBEsol": -15.5}, "axial_b_MHz": {"HSE06": -4.26, "DD-PBE0": -4.49, "r²SCAN": -3.46, "PBEsol": -2.93}, "principal_values_in_HSE06_MHz": [-42.8, -30.6, -29.4], "axis_of_b_in_HSE06": "0.30 0.69 0.65", "quadrupole_coupling_eQVzz/h_MHz": {"HSE06": -14.1, "DD-PBE0": -14.8, "r²SCAN": -10.9, "PBEsol": -8.31}, "η_in_HSE06": 0.52}, {"nucleus": "⁶⁷Zn", "count": 1, "role": "the defect's own", "place_Å": "-0.01 -1.39 -1.11", "from_the_nearest_atom_with_the_most_spin_Å": 2.05, "neighbours": "6 O at 1.92 to 2.14 Å", "spin_on_each_atom": {"HSE06": 0.145, "DD-PBE0": 0.132, "r²SCAN": 0.177, "PBEsol": 0.182}, "spin_in_its_sphere_in_HSE06": {"s": -0.027, "p": -0.032, "d": 0.205}, "isotropic_a_MHz": {"HSE06": -37.3, "DD-PBE0": -42.0, "r²SCAN": -27.3, "PBEsol": -15.7}, "axial_b_MHz": {"HSE06": 2.36, "DD-PBE0": 2.36, "r²SCAN": 2.3, "PBEsol": 1.96}, "principal_values_in_HSE06_MHz": [-40.5, -38.8, -32.6], "axis_of_b_in_HSE06": "0.85 -0.04 0.53", "quadrupole_coupling_eQVzz/h_MHz": {"HSE06": 14.2, "DD-PBE0": 14.5, "r²SCAN": 13.3, "PBEsol": 11.5}, "η_in_HSE06": 0.65}, {"nucleus": "¹⁷O", "count": 1, "place_Å": "-0.75 -2.72 0.40", "from_the_nearest_atom_with_the_most_spin_Å": 2.48, "neighbours": "3 Al at 1.89 to 1.96 Å and 1 Zn at 2.14 Å", "spin_on_each_atom": {"HSE06": 0.419, "DD-PBE0": 0.469, "r²SCAN": 0.322, "PBEsol": 0.28}, "spin_in_its_sphere_in_HSE06": {"s": 0.008, "p": 0.363}, "isotropic_a_MHz": {"HSE06": -11.9, "DD-PBE0": -13.9, "r²SCAN": -15.8, "PBEsol": -6.41}, "core's_part_of_a_in_HSE06_MHz": 19.5, "axial_b_MHz": {"HSE06": -23.0, "DD-PBE0": -25.8, "r²SCAN": -17.6, "PBEsol": -14.7}, "principal_values_in_HSE06_MHz": [-57.9, 11.3, 10.9], "axis_of_b_in_HSE06": "0.07 0.76 -0.65", "quadrupole_coupling_eQVzz/h_MHz": {"HSE06": -7.35, "DD-PBE0": -8.48, "r²SCAN": -5.16, "PBEsol": -4.19}, "η_in_HSE06": 0.41}, {"nucleus": "¹⁷O", "count": 1, "role": "the one with the most spin in HSE06", "place_Å": "-0.86 -0.24 0.36", "neighbours": "2 Al at 1.87 to 1.95 Å and 2 Zn at 1.99 to 2.05 Å", "spin_on_each_atom": {"HSE06": 0.436, "DD-PBE0": 0.476, "r²SCAN": 0.366, "PBEsol": 0.349}, "spin_in_its_sphere_in_HSE06": {"s": 0.006, "p": 0.384}, "isotropic_a_MHz": {"HSE06": -6.2, "DD-PBE0": -7.09, "r²SCAN": -13.7, "PBEsol": -4.28}, "core's_part_of_a_in_HSE06_MHz": 20.8, "axial_b_MHz": {"HSE06": -23.3, "DD-PBE0": -25.7, "r²SCAN": -17.8, "PBEsol": -14.3}, "principal_values_in_HSE06_MHz": [-52.8, 18.7, 15.4], "axis_of_b_in_HSE06": "-0.26 0.73 0.64", "quadrupole_coupling_eQVzz/h_MHz": {"HSE06": -9.26, "DD-PBE0": -10.2, "r²SCAN": -7.04, "PBEsol": -5.78}, "η_in_HSE06": 0.4}, {"nucleus": "¹⁷O", "count": 1, "place_Å": "-1.52 1.38 2.52", "from_the_nearest_atom_with_the_most_spin_Å": 2.78, "neighbours": "3 Al at 1.88 to 2.01 Å and 1 Zn at 2.08 Å", "spin_on_each_atom": {"HSE06": 0.327, "DD-PBE0": 0.358, "r²SCAN": 0.275, "PBEsol": 0.251}, "spin_in_its_sphere_in_HSE06": {"s": 0.007, "p": 0.284}, "isotropic_a_MHz": {"HSE06": -11.9, "DD-PBE0": -13.7, "r²SCAN": -15.0, "PBEsol": -7.23}, "core's_part_of_a_in_HSE06_MHz": 15.3, "axial_b_MHz": {"HSE06": -18.1, "DD-PBE0": -19.8, "r²SCAN": -15.1, "PBEsol": -13.3}, "principal_values_in_HSE06_MHz": [-48.0, 6.34, 5.93], "axis_of_b_in_HSE06": "-0.54 0.33 0.77", "quadrupole_coupling_eQVzz/h_MHz": {"HSE06": -5.61, "DD-PBE0": -6.31, "r²SCAN": -4.52, "PBEsol": -4.02}, "η_in_HSE06": 0.42}, {"nucleus": "¹⁷O", "count": 1, "place_Å": "1.46 -1.34 0.37", "from_the_nearest_atom_with_the_most_spin_Å": 2.57, "neighbours": "3 Al at 1.89 to 1.98 Å and 1 Zn at 2.09 Å", "spin_on_each_atom": {"HSE06": 0.304, "DD-PBE0": 0.322, "r²SCAN": 0.261, "PBEsol": 0.239}, "spin_in_its_sphere_in_HSE06": {"s": 0.006, "p": 0.264}, "isotropic_a_MHz": {"HSE06": -10.7, "DD-PBE0": -12.2, "r²SCAN": -13.8, "PBEsol": -6.43}, "core's_part_of_a_in_HSE06_MHz": 14.2, "axial_b_MHz": {"HSE06": -16.7, "DD-PBE0": -17.8, "r²SCAN": -14.2, "PBEsol": -12.5}, "principal_values_in_HSE06_MHz": [-44.1, 6.33, 5.61], "axis_of_b_in_HSE06": "0.63 0.27 0.72", "quadrupole_coupling_eQVzz/h_MHz": {"HSE06": -5.33, "DD-PBE0": -5.79, "r²SCAN": -4.35, "PBEsol": -3.88}, "η_in_HSE06": 0.51}, {"nucleus": "¹⁷O", "count": 1, "place_Å": "0.70 0.07 2.53", "from_the_nearest_atom_with_the_most_spin_Å": 2.69, "neighbours": "3 Al at 1.85 to 1.97 Å and 1 Zn at 2.07 Å", "spin_on_each_atom": {"HSE06": 0.212, "DD-PBE0": 0.212, "r²SCAN": 0.194, "PBEsol": 0.18}, "spin_in_its_sphere_in_HSE06": {"s": 0.005, "p": 0.187}, "isotropic_a_MHz": {"HSE06": -8.93, "DD-PBE0": -10.1, "r²SCAN": -10.8, "PBEsol": -5.25}, "core's_part_of_a_in_HSE06_MHz": 10.1, "axial_b_MHz": {"HSE06": -11.7, "DD-PBE0": -11.9, "r²SCAN": -10.5, "PBEsol": -9.25}, "principal_values_in_HSE06_MHz": [-32.4, 3.19, 2.43], "axis_of_b_in_HSE06": "0.19 -0.67 0.72", "quadrupole_coupling_eQVzz/h_MHz": {"HSE06": -4.01, "DD-PBE0": -4.16, "r²SCAN": -3.44, "PBEsol": -3.08}, "η_in_HSE06": 0.81}, {"nucleus": "²⁷Al", "count": 1, "place_Å": "-0.03 -1.41 1.68", "from_the_nearest_atom_with_the_most_spin_Å": 1.95, "neighbours": "6 O at 1.83 to 1.98 Å", "spin_on_each_atom": {"HSE06": -0.011, "DD-PBE0": -0.013, "r²SCAN": -0.009, "PBEsol": -0.006}, "spin_in_its_sphere_in_HSE06": {"s": -0.003, "p": -0.005, "d": -0.003}, "isotropic_a_MHz": {"HSE06": -8.69, "DD-PBE0": -9.37, "r²SCAN": -7.78, "PBEsol": -6.96}, "axial_b_MHz": {"HSE06": -0.16, "DD-PBE0": -0.16, "r²SCAN": -0.14, "PBEsol": -0.16}, "principal_values_in_HSE06_MHz": [-9.0, -8.63, -8.43], "axis_of_b_in_HSE06": "0.92 0.01 -0.39", "quadrupole_coupling_eQVzz/h_MHz": {"HSE06": 3.15, "DD-PBE0": 3.25, "r²SCAN": 2.87, "PBEsol": 2.85}, "η_in_HSE06": 0.69}], "agreement_between_methods": {"about": "Each is against HSE06. The overlap is 1 − Σ|s − s′|/Σ(|s| + |s′|) over all atoms, and is 1 where their spins are the same. The counts and the mean are over the shells above that have a principal value of 5 MHz or more in HSE06, and the mean is of the changes' sizes, in the principal value whose axis lies nearest to that of HSE06's largest.", "DD-PBE0": {"overlap_of_the_atoms'_spins": 0.95, "shells_with_the_same_sign_of_a": "8 of 8", "same_strongest_shell": true, "mean_change_in_the_largest_principal_value_percent": 10}, "r²SCAN": {"overlap_of_the_atoms'_spins": 0.9, "shells_with_the_same_sign_of_a": "8 of 8", "same_strongest_shell": true, "mean_change_in_the_largest_principal_value_percent": 11}, "PBEsol": {"overlap_of_the_atoms'_spins": 0.85, "shells_with_the_same_sign_of_a": "8 of 8", "same_strongest_shell": true, "mean_change_in_the_largest_principal_value_percent": 35}}, "host_crystal": {"space_group": "R-3c", "primitive_cell_Å": ["-4.7596 0.0000 0.0000", "2.3798 -4.1219 0.0000", "-2.3798 1.3740 4.3321"], "supercell_matrix": [[-2, -3, -1], [0, 2, -1], [3, 0, -1]], "nearest_image_Å": 12.7}, "run_times": ["a rough start in PBEsol or PBEsol+U, an HSE06 relaxation, and the couplings in HSE06 and then in the three other methods, in VASP (190 atoms): 4,041 s on 16 vCPUs (Intel Xeon).", "a rough start in PBEsol or PBEsol+U and an HSE06 relaxation of the other state, in VASP (190 atoms): 980 s on 16 vCPUs (AMD EPYC)."]}